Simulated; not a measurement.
{"formula": "Pb5Zr4TiO15", "space_group": "Cm", "property": "surface energy and band edges", "of": {"face": "(1 1 -1)", "terminations": ["O, with Zr at 0.22 Å, PbO2 at 0.46 Å, O at 0.85 Å and Ti at 1.12 Å beneath it as cut", "PbO2, with Zr at 0.24 Å, O at 0.46 Å, PbO2 at 0.83 Å, Zr at 1.07 Å, O at 1.29 Å and PbO2 at 1.62 Å beneath it as cut"]}, "method": {"name": "r²SCAN on a slab", "program": "dft"}, "notes": ["The slab's two sides differ, so its energy and stress are their means, and any pair of numbers is in the order of the terminations.", "The slab is bare and stoichiometric. A learned potential (PET-OMat) chose its cut.", "The values leave out spin–orbit coupling.", "The remaining notes are on the crystal's structure and ground state.", "In a wide-gap oxide of Ti, V, Nb, Ta, Mo or W, the gap in r²SCAN is typically 0 to 15% below the measured edge of absorption, by our tests.", "With spin–orbit coupling a gap in r²SCAN is usually too narrow, so it needn't be nearer the real one than the gap without."], "caution": "Some of these results are doubtful; see the notes after them.", "values": {"mean_surface_energy_J_per_m2": null, "ionisation_energy_eV": null, "electron_affinity_eV": null}, "structure": {"cell": {"a": 5.959, "b": 5.865, "c": 20.567, "beta": 90.74}, "sites": [["Pb", "2a", 0, 0, 0], ["Pb", "2a", 0.0004, 0, 0.204], ["Pb", "2a", -0.0019, 0, 0.7963], ["Pb", "2a", -0.0017, 0, 0.408], ["Pb", "2a", 0.9945, 0, 0.5936], ["Zr", "2a", 0.4425, 0, 0.704], ["Zr", "2a", 0.4457, 0, 0.315], ["Zr", "2a", 0.4443, 0, 0.9077], ["Zr", "2a", 0.4455, 0, 0.1115], ["Ti", "2a", 0.468, 0, 0.5099], ["O", "2a", 0.3956, 0, 0.6049], ["O", "2a", 0.4003, 0, 0.0126], ["O", "2a", 0.4, 0, 0.421], ["O", "2a", 0.3993, 0, 0.8088], ["O", "2a", 0.402, 0, 0.2165], ["O", "4b", 0.1554, 0.2525, 0.5147], ["O", "4b", 0.1613, 0.2368, 0.7122], ["O", "4b", 0.1637, 0.2364, 0.1196], ["O", "4b", 0.1655, 0.2375, 0.3231], ["O", "4b", 0.1624, 0.2363, 0.9157]], "relaxed_in": "r²SCAN", "starting_structure": "a calculated one from the Materials Project", "slab": {"atoms": 125, "thickness_A": 20.5, "surface_cell": {"a": 4.18, "b": 20.95, "gamma": 89.7}}}, "ground_state": {"method": "r²SCAN", "program": "dft", "energy_above_hull_meV_per_atom": 34, "magnetic_order": "none"}, "notes_on_the_results": {"notes": ["As cut, the slab has an electric field inside, from a polar cut or from charge that passes between its sides, and it wasn't relaxed. Another termination of this face needn't have one. Such a field tilts a slab's levels, and makes its energy depend on its thickness. So its figures are unreliable, and none is given as a value.", "The cut breaks 5.7 Pb–O (2.40 to 2.45 Å), 5.7 Zr–O (2.03 to 2.19 Å) and 1.1 Ti–O (2.38 Å) bonds per nm², besides 11.4 Pb–O (2.80 to 3.06 Å) contacts, for the two new faces together."], "on_the_method": {"known_error": "None applies, since it gives no value."}}, "run_times": {"this_property": ["The learned potential PET-OMat, first guess at the structure, which DFT may not use (25 atoms): 12 s on 4 vCPUs (Intel Xeon).", "The learned potential PET-OMat, screening and relaxations of candidate slabs, 6 runs (at most 128 atoms): from 95 s (1 face) to 7.2 min (14 faces) on 16 vCPUs, summing to 18 min.", "r²SCAN single point, 29 runs: from 18 s (50 atoms, 32 k-points) to 11 min (125 atoms, 39 k-points, cell with vacuum) on 16 vCPUs (AMD EPYC), summing to 2.0 h.", "r²SCAN single point, 3 runs (25 atoms): from 27 s (50 k-points) to 37 s (35 k-points) on 4 vCPUs (AMD EPYC), summing to 1.7 min.", "r²SCAN single point, 3 runs (25 atoms, 30 k-points): 18 to 27 s each on 4 vCPUs, summing to 66 s.", "r²SCAN single point with band energies (25 atoms, 25 k-points, bands at 1 k-point): 18 s on 4 vCPUs (AMD EPYC).", "HSE06 single point with band energies (25 atoms, 25 k-points, bands at 4 k-points): 48 s on 16 vCPUs (AMD EPYC).", "Together these used 37 vCPU-hours.", "These runs were for 12 cuts of its faces together."]}}